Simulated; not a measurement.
{"formula": "TiAl2", "space_group": "Cmmm", "property": "relaxed structure and formation energy", "method": {"name": "r²SCAN", "program": "dft", "known_error": "On alloys and other crystals with few anions or none in our tests, it missed measured formation enthalpies by 0.05 eV per atom and volumes by 1.5% on average."}, "notes": ["A learned potential took the relaxation's first steps, and DFT finished it. No distortion of lower symmetry was looked for, except any that an order of spins or orbitals brings, so the crystal may be unstable against one.", "The hull is built from a list of measured and predicted phases of these elements, in the same method. Most of those were relaxed by a learned potential and then loosely by DFT, which in a few left the potential's cell as it was.", "In our tests the cohesive energies of 22 transition metals missed by 0.4 eV per atom on average, and a compound carries its elements' errors in proportion.", "The states at the Fermi level are averaged over about 0.1 eV.", "A label such as Al1 counts that element's sites, in the structure's order.", "The formation energy is relative to ω-Ti (lower in r²SCAN than its usual form) and fcc Al."], "structure": {"cell": {"a": 3.915, "b": 12.065, "c": 3.992}, "sites": [["Ti", "4i", 0, 0.3436, 0], ["Al", "2a", 0, 0, 0], ["Al", "2c", 0.5, 0, 0.5], ["Al", "4j", 0, 0.1725, 0.5]], "relaxed_in": "r²SCAN", "before_relaxation": {"source": "a measured one from the Crystallography Open Database", "space_group": "Cmmm", "cell": {"a": 3.959, "b": 12.094, "c": 4.032}, "sites": [["Ti", "4i", 0, 0.351, 0], ["Al", "2a", 0, 0, 0], ["Al", "2c", 0.5, 0, 0.5], ["Al", "4j", 0, 0.176, 0.5]]}}, "values": {"formation_energy_eV_per_atom": -0.467, "energy_above_hull_meV_per_atom": 0, "cohesive_energy_eV_per_atom": 4.42, "band_gap_eV": 0.0, "states_at_fermi_level_per_eV_per_atom": 0.36, "unenhanced_sommerfeld_coefficient_mJ_per_K2_per_mol_of_atoms": 0.86, "density_g_per_cm3": 3.59, "volume_Å3_per_atom": 15.71, "magnetic_order": "none", "dimensions_of_bonding": 3, "is_polar": false, "nearest_neighbours_Å": {"Al–Al": 2.71, "Ti–Al": 2.72}, "neighbours": {"Ti": "10 Al at 2.72 to 2.87 Å and 2 Ti at 2.99 Å [cuboctahedron]", "Al1": "4 Ti at 2.72 Å and 8 Al (4 at 2.80 and 4 at 2.88 Å) [cuboctahedron]", "Al2": "4 Ti at 2.75 Å and 8 Al (4 at 2.80 and 4 at 2.86 Å) [cuboctahedron]", "Al3": "6 Al (2 at 2.71, 2 at 2.86 and 2 at 2.88 Å) and 6 Ti (4 at 2.80 and 2 at 2.87 Å) [cuboctahedron]"}, "lowest_mixture_of_other_formulas": [{"formula": "Ti3Al5", "space_group": "I4/mmm", "share_of_atoms": 0.667, "formation_energy_eV_per_atom": -0.456, "structure_is_from": "Alexandria"}, {"formula": "TiAl3", "space_group": "I4/mmm", "share_of_atoms": 0.333, "formation_energy_eV_per_atom": -0.44}], "energy_above_that_mixture_meV_per_atom": -16}, "measured": ["Measured at an unlisted temperature: a = 3.959 Å, b = 12.094 Å and c = 4.032 Å (Zeitschrift für Metallkunde 81, 389, 1990; COD 1528043). The relaxed volume is 2.3% smaller. In the measured cell, the relaxed fractional coordinates put every atom within 0.09 Å of its measured place.", "Measured on TiAl2 (I41/amd): density 3.512 g/cm³ (X-ray density).", "Measured: volume 16.09 Å³/atom (diffraction)."], "notes_on_the_results": {"notes": ["Another structure of this formula, one from the Materials Project in space group I4_1/amd, lies 3 meV per atom below the crystal, which counts as a tie, and has nearly the same volume.", "The relaxed crystal is itself among the listed phases, one from the Materials Project, and the Materials Project or the COD lists a sample in its space group.", "No lower state came from starting with parallel or opposed spins."]}, "run_times": {"relaxation_and_ground_state": ["r²SCAN single point, 13 runs: from 2 s (6 atoms, 378 k-points, light settings) to 54 s (12 atoms, 210 k-points, spin-polarised, light settings) on 4 vCPUs, summing to 2.9 min.", "r²SCAN single point (12 atoms, 200 k-points, spin-polarised, light settings): 11 s on 16 vCPUs (AMD EPYC).", "r²SCAN relaxation (6 atoms, 400 k-points, 4 steps): 11 s on 4 vCPUs (AMD EPYC).", "r²SCAN single point with band energies (6 atoms, 480 k-points, bands at 358 k-points): 6 s on 16 vCPUs (AMD EPYC).", "Together these used 17 vCPU-minutes."]}}